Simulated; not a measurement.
{"fragment": "NH2NH", "formula": "H3N2", "covered_by": "CO*, 10 in the cell, or 9.8 a nm²", "face": "Ru(0001)", "about": "Part of a network of reactions for the thermal atomic layer deposition of Ru on itself. The slab was cut from the crystal at rev-vdW-DF2's lattice (a = 2.711, c = 4.276 Å), and is 6.4 Å thick, with its lowest 50% of atoms held. In rev-vdW-DF2's tests of this slab with Cl, CO and an adatom, a finer k-mesh than the energies' moved an energy of adsorption by up to 0.01 eV (0.5%), a wider cell (where the site was the same) by 0.01 eV (0.6%), and more held layers by 0.07 eV (3.3%), where the percentages are of those energies' mean size.", "method": "Plane-wave PAW DFT in our DFT code. rev-vdW-DF2 made the structures and vibrations, from starts that learned potentials proposed, and r²SCAN+rVV10, optB88-vdW and RPBE are single points on those structures. optB88-vdW is close kin to rev-vdW-DF2, so their agreement shows little. RPBE has no dispersion, so it binds large fragments too weakly, to the slab and to each other. A star marks what is adsorbed. Energies are electronic, with no zero-point energy unless they say so. PET-MAD ran with D3 dispersion. The slab is Ru64, with its lowest 32 atoms held, in a cell of 1.02 nm² by 22.5 Å, with a dipole correction. Its k-mesh is 2×2 shifted for structures and 3×3 shifted for energies, which are extrapolated from a Gaussian smearing of 0.2 eV. Each energy had a search for lower electronic states. rev-vdW-DF2's also tested for a magnet, and the other methods have spin only where it found one. In a bond or a structure the slab's atoms are marked (s) and the layer's (l), and z is from the slab's highest atom under the layer alone. Atoms count as bonded within 1.22 times the sum of their covalent radii plus 0.1 Å, and hollows of different stacking aren't told apart. Wavenumbers are with the slab held still, so by the reduced mass the stretch of a bond to one of its atoms is too low, by up to about half where that atom is much the lighter. The layer is held still too, so the stretch of a heavy atom's bond to one of its light atoms can be several times too low. The layer's copies are spectators, and whatever the equation names is added to them. Every structure has that same count, which stay whole on the slab but are arranged anew, and its energy is taken against the layer alone, as its own search arranged it, which needn't be the lowest way. What is added can squeeze the spectators into the rest of a small cell, which can cost more than on a wide face at this coverage. Only a metal atom that is added, bare or in a complex, may bond to spectators, and not if one of its ligands is their like. Any other bond to one counts as another species, and so as another step. Whether such a layer would form, or last at a process's temperature, isn't tested here.", "the_layer_alone_in_rev-vdW-DF2": {"copies_by_their_bonds": {"C to 3 Ru": 7, "C to 1 Ru": 3}}, "known_errors": ["Against 9 binding energies of H, O and small molecules on Ru, Rh and Ir, derived from measurements, the mean absolute error was 0.33 eV (29% of the mean size) in rev-vdW-DF2, 0.49 (43%) in r²SCAN+rVV10, 0.33 (29%) in optB88-vdW and 0.29 (25%) in RPBE. In rev-vdW-DF2, all of them were too strong. RPBE's error is mostly that of NH₃ and two alkanes, which it binds too weakly or not at all. In rev-vdW-DF2, 7 differences between them of over 0.2 eV (0.61 on average) were 25% off, and 100% had the right sign. So rev-vdW-DF2 missed our pass mark (0.2 eV and 25%, with differences under 50% off and 85% right in sign). Trends between faces are barely tested. No measured case had a halogen, a precursor or a large ligand, or was on Mo or a compound.", "That check is of clean faces. Among spectators only two values were checked, water's binding among O on Ru and CO's barrier to burning among O on Rh (with 0.44 of a layer, against the measured 0.5), and the mean absolute error was 0.18 eV (20% of the mean size) in rev-vdW-DF2, 0.33 (37%) in r²SCAN+rVV10, 0.18 (21%) in optB88-vdW and 0.27 (30%) in RPBE. These are too few for a pass.", "A lower arrangement may exist. A fragment that is no step's reactant has seldom had such a start.", "Of 161 random states and tops on covered faces, a search twice as long from another seed found one lower by over 0.1 eV for 29 (18%), by 1.12 eV at most, and only a higher one for 25. It found one for 1 of the 2 that had none.", "In 14 random cases with no spin in the narrower cells, VASP's r²SCAN+rVV10 gave the saddles' heights over their two ends within 0.008 eV of this program's on average (1.0% of their mean size), and 0.04 eV at worst."], "search": "The learned potential PET-MAD relaxed 72 starts, and then 32 changes to the lowest. Another learned potential relaxed the lowest again. DFT relaxed 5 of the proposed structures.", "reaction": "2 NH3(g) → NH2NH* + 1.5 H2(g)", "its_energy_eV": {"covered": {"rev-vdW-DF2": -0.35, "r²SCAN+rVV10": -0.35, "optB88-vdW": -0.3, "RPBE": 1.15, "range": "1.50 eV, 279% of their mean size (0.05 eV without RPBE)", "signs": "differ, but only by RPBE's"}, "clean": {"rev-vdW-DF2": 0.04, "r²SCAN+rVV10": 0.05, "optB88-vdW": 0.08, "RPBE": 1.09}}, "rise_from_the_clean_face_eV": {"rev-vdW-DF2": -0.39, "r²SCAN+rVV10": -0.4, "optB88-vdW": -0.38, "RPBE": 0.06, "range": "0.46 eV, 150% of their mean size (0.02 eV without RPBE)", "signs": "differ, but only by RPBE's"}, "in_rev-vdW-DF2": {"bonded": "N to 2 Ru; N to 1 Ru", "bonded_on_the_clean_face": "N to 2 Ru; N to 1 Ru", "bonds_to_the_slab_Å": {"N1–Ru(s)": [2.09, 2.09], "N3–Ru(s)": [2.2]}, "own_bonds_Å": {"N1–H2": 1.03, "N1–N3": 1.45, "N3–H4": 1.03, "N3–H5": 1.03}, "bader_charge_e": -0.09, "bader_charges_e": {"N1": -0.66, "H2": 0.4, "N3": -0.69, "H4": 0.43, "H5": 0.43}, "work_function_eV": {"the_layer_alone": 6.91, "with_it": 6.4}, "wavenumbers_cm-1": "232 294 394 404 524 719 754 912 1126 1213 1314 1565 3234 3284 3304", "to_the_nearest_spectators_Å": ["H4–O(l) 2.16", "H5–O(l) 2.16", "H5–O(l) 2.60"], "structure_Å": "N1 0.00 0.00 1.60; H2 0.00 -0.61 2.44; N3 0.00 1.40 1.97; H4 0.84 1.62 2.53; H5 -0.85 1.61 2.53; Ru(s) -1.30 -0.25 -0.01; Ru(s) 1.30 -0.26 -0.01; Ru(s) 0.00 2.09 -0.12; O(l) 2.72 0.55 2.60; O(l) -2.72 0.55 2.60; O(l) -2.56 3.56 2.69"}, "run_times": ["a search for a fragment's layers with the learned potential PET-MAD (104 atoms): 2,716 s on 16 vCPUs (AMD EPYC).", "anneals by molecular dynamics, and relaxations with a learned potential, and not DFT (84 atoms): 67 s on one shared H100.", "relaxations with a learned potential, and not DFT, 2 runs (84 to 89 atoms): 2 to 3 s each on one shared H100.", "rev-vdW-DF2 relaxation of a slab in our DFT code, 9 runs (84 to 89 atoms): 60 to 220 s each on 16 vCPUs (AMD EPYC, Intel Xeon).", "rev-vdW-DF2 single point on a slab in our DFT code, with a search for lower electronic states, 3 runs (84 to 89 atoms): 22 to 768 s each on 16 vCPUs (AMD EPYC, Intel Xeon).", "a search for a fragment's poses with the learned potential PET-MAD (69 atoms): 149 s on 16 vCPUs (AMD EPYC).", "a search for a fragment's poses among spectators with the learned potential PET-MAD (89 atoms): 470 s on 16 vCPUs (Intel Xeon).", "r²SCAN+rVV10 single point on a slab in our DFT code, with a search for lower electronic states, 2 runs (84 to 89 atoms): 136 to 137 s each on 16 vCPUs (AMD EPYC).", "optB88-vdW single point on a slab in our DFT code, with a search for lower electronic states, 2 runs (84 to 89 atoms): 42 to 49 s each on 16 vCPUs (AMD EPYC).", "RPBE single point on a slab in our DFT code, with a search for lower electronic states, 2 runs (84 to 89 atoms): 32 to 62 s each on 16 vCPUs (AMD EPYC, Intel Xeon).", "rev-vdW-DF2 force constants of an adsorbate by finite differences in our DFT code (89 atoms): 481 s on 16 vCPUs (AMD EPYC)."]}